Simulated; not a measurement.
{"material": "monolayer h-BN on Ti(10-10)", "family": "monolayer boron nitride on conductors", "design": {"channel": "h-BN", "contact": "Ti", "face": "(10-10)"}, "system": "monolayer h-BN on Ti(10-10)", "channel": "h-BN", "contact": "Ti", "contact_structure": "hcp", "contact_face": "(10-10)", "method": "One unstrained sheet on a slab of the contact, relaxed in r²SCAN+rVV10 by our DFT code, with 0.1 eV of Gaussian smearing, from a structure that the learned potential PET-MAD had chosen and relaxed. The free sheet's HSE06 band edges, with spin–orbit shifts from r²SCAN in VASP, are placed by the electrostatic potential at the sheet's innermost atoms. The values are the cells' weighted mean.", "check_against_measurements": {"summary": "Against published spectra on nine clean conductors (graphite, and faces of Cu, Ni, Pt, Ir, Rh and Ru, such as those of Fernandez et al.), the hole barriers were all too low, by 0.49 eV on average. The change from one contact to another was 0.40 eV off (root mean square), against 0.93 for predicting no change, or 0.39 against 0.52 without Ni. Rh counts at the upper of its two bands, and Ru at an upper band that was read by eye from a figure of Brugger et al. (2008). With the value that they state, the change is 1.14 eV off, against 1.44. A tenth measured contact gave no result. The other properties, the metallic compounds and the layered conductors but graphite weren't compared. These figures are from single relaxations, with no second start close to the contact.", "properties": {"hole barrier": {"bar": "missed, with an error in a change of 1.14 eV if Ru counts at its source's own value, against a bar of 0.40 and 1.44 for predicting no change, though the least resolved change rests on the 0.40 eV that its upper band gives", "least_change_taken_as_resolved": "0.4 eV"}}}, "known_limit": "A grown sheet's large moiré, with its tightly and loosely bound regions, isn't represented. Free h-BN's calculated conduction edge lies at Γ and near the vacuum level, so it is probably a diffuse state outside the sheet, which a contact would move. It was shifted rigidly all the same. The barrier to the sheet's own band at K is about 0.5 eV higher.", "limits": "This is an ideal, clean and static contact to an undoped sheet, unlike a metal that is evaporated straight onto one. The free sheet's edges are moved rigidly, which leaves out the contact's screening of the gap and the mixing of their states. Barriers read from transistors can be far lower. Only pure Fe, Co and Ni have spin, and no charge density wave is looked for, though a contact's free top layer can relax into one. The sheet can shift one thin slab's work function by up to about 0.3 eV.", "caution": "Some of these results are doubtful; see the notes after them.", "definitions": "The electron barrier is the sheet's conduction edge less the Fermi level, and the hole barrier the Fermi level less its valence edge. The spacing is between the two facing planes of atoms. The work of separation parts the two without letting either relax.", "free_sheet": {"structure": "honeycomb", "lattice_A": [2.499, 2.499], "ionisation_energy_eV": 6.576, "electron_affinity_eV": 0.955}, "values": {"electron_barrier_eV": 1.778, "hole_barrier_eV": 3.843, "work_function_of_slab_underside_eV": 3.939, "vacuum_level_change_on_adding_sheet_eV": -0.81, "rigid_work_of_separation_J_per_m2": 1.635, "spacing_between_outer_planes_A": 2.169}, "cells": [{"contact_thickness": "8 planes", "contact_strains": [0.0067, -0.0079], "area_A2": 81.15, "weight": 0.5, "values": {"electron_barrier_eV": 1.779, "hole_barrier_eV": 3.842, "work_function_of_slab_underside_eV": 3.928, "vacuum_level_change_on_adding_sheet_eV": -0.798, "rigid_work_of_separation_J_per_m2": 1.632, "spacing_between_outer_planes_A": 2.169}, "largest_force_eV_per_A": 0.021, "structure_from_learned_potential": {"cell_A": [[-3.749, -6.494, 0.0], [8.748, -6.494, 0.0], [0.0, 0.0, 25.125]], "symbols": ["B", "N", "B", "N", "B", "N", "B", "N", "B", "N", "B", "N", "B", "N", "B", "N", "B", "N", "B", "N", "B", "N", "B", "N", "B", "N", "B", "N", "B", "N", "Ti", "Ti", "Ti", "Ti", "Ti", "Ti", "Ti", "Ti", "Ti", "Ti", "Ti", "Ti", "Ti", "Ti", "Ti", "Ti", "Ti", "Ti", "Ti", "Ti", "Ti", "Ti", "Ti", "Ti", "Ti", "Ti", "Ti", "Ti", "Ti", "Ti", "Ti", "Ti", "Ti", "Ti", "Ti", "Ti", "Ti", "Ti", "Ti", "Ti", "Ti", "Ti", "Ti", "Ti", "Ti", "Ti", "Ti", "Ti"], "positions_A": [[0.825, -9.608, 17.893], [0.8, -8.187, 17.672], [-0.444, -7.462, 17.792], [-0.457, -6.01, 17.721], [-1.681, -5.281, 17.881], [-1.652, -3.854, 17.697], [4.556, -11.734, 17.92], [4.576, -10.29, 17.964], [3.338, -9.582, 17.744], [3.325, -8.196, 17.38], [2.017, -7.525, 17.031], [2.036, -5.981, 17.128], [0.784, -5.292, 17.416], [0.856, -3.836, 17.684], [-0.396, -3.097, 17.515], [-0.393, -1.644, 17.749], [5.823, -9.617, 17.615], [5.856, -8.178, 17.444], [4.593, -7.456, 17.043], [4.585, -5.962, 17.248], [3.316, -5.259, 17.272], [3.318, -3.836, 17.704], [2.076, -3.1, 17.864], [2.086, -1.675, 18.125], [0.834, -0.958, 18.008], [0.805, 0.5, 17.988], [7.1, -7.429, 17.516], [7.085, -5.971, 17.687], [5.825, -5.257, 17.493], [5.815, -3.825, 17.765], [-1.105, -4.869, 15.583], [3.388, -8.576, 15.307], [1.756, -4.087, 15.579], [-0.146, -0.14, 15.802], [6.185, -8.127, 15.321], [0.712, -9.296, 15.566], [5.367, -10.476, 14.323], [1.538, -6.703, 14.695], [-0.25, -2.606, 14.316], [6.536, -4.888, 14.364], [4.307, -5.977, 14.919], [2.367, -1.423, 14.423], [-2.395, -5.953, 12.951], [1.979, -9.199, 12.951], [0.312, -4.87, 12.951], [7.394, -7.035, 12.951], [4.686, -8.117, 12.951], [3.02, -3.788, 12.951], [4.166, -10.823, 11.975], [-0.208, -7.576, 11.975], [6.873, -9.74, 11.975], [5.207, -5.411, 11.975], [2.499, -6.494, 11.975], [0.833, -2.165, 11.975], [-3.749, -6.494, 10.326], [0.625, -9.74, 10.326], [-1.041, -5.411, 10.326], [6.04, -7.576, 10.326], [3.333, -8.658, 10.326], [1.666, -4.329, 10.326], [6.561, -4.87, 9.414], [2.187, -1.623, 9.414], [5.52, -10.282, 9.414], [3.853, -5.953, 9.414], [1.146, -7.035, 9.414], [-0.521, -2.706, 9.414], [7.394, -7.035, 7.864], [3.02, -3.788, 7.864], [-2.395, -5.953, 7.864], [4.686, -8.117, 7.864], [1.979, -9.199, 7.864], [0.312, -4.87, 7.864], [5.207, -5.411, 7.0], [0.833, -2.165, 7.0], [4.166, -10.823, 7.0], [2.499, -6.494, 7.0], [-0.208, -7.576, 7.0], [6.873, -9.74, 7.0]]}, "structure_after_dft": {"cell_A": [[-3.749, -6.494, 0.0], [8.748, -6.494, 0.0], [0.0, 0.0, 25.125]], "symbols": ["B", "N", "B", "N", "B", "N", "B", "N", "B", "N", "B", "N", "B", "N", "B", "N", "B", "N", "B", "N", "B", "N", "B", "N", "B", "N", "B", "N", "B", "N", "Ti", "Ti", "Ti", "Ti", "Ti", "Ti", "Ti", "Ti", "Ti", "Ti", "Ti", "Ti", "Ti", "Ti", "Ti", "Ti", "Ti", "Ti", "Ti", "Ti", "Ti", "Ti", "Ti", "Ti", "Ti", "Ti", "Ti", "Ti", "Ti", "Ti", "Ti", "Ti", "Ti", "Ti", "Ti", "Ti", "Ti", "Ti", "Ti", "Ti", "Ti", "Ti", "Ti", "Ti", "Ti", "Ti", "Ti", "Ti"], "positions_A": [[0.797, -9.702, 17.864], [0.778, -8.285, 17.602], [-0.468, -7.548, 17.716], [-0.48, -6.096, 17.632], [-1.702, -5.369, 17.846], [-1.675, -3.948, 17.629], [4.541, -11.821, 17.956], [4.567, -10.385, 17.973], [3.318, -9.686, 17.764], [3.306, -8.3, 17.395], [2.015, -7.603, 17.058], [2.043, -6.088, 17.212], [0.763, -5.374, 17.311], [0.846, -3.916, 17.644], [-0.409, -3.194, 17.354], [-0.419, -1.73, 17.669], [5.808, -9.706, 17.639], [5.828, -8.262, 17.464], [4.56, -7.535, 17.103], [4.548, -6.057, 17.366], [3.286, -5.37, 17.446], [3.299, -3.935, 17.762], [2.056, -3.192, 17.858], [2.063, -1.755, 18.022], [0.811, -1.047, 17.933], [0.785, 0.411, 17.944], [7.067, -7.527, 17.587], [7.068, -6.066, 17.728], [5.794, -5.352, 17.601], [5.796, -3.921, 17.815], [-1.029, -5.007, 15.532], [3.393, -8.628, 15.255], [1.5, -4.027, 15.503], [-0.319, -0.136, 15.714], [6.076, -8.094, 15.296], [0.721, -9.311, 15.462], [5.386, -10.505, 14.366], [1.472, -6.77, 14.722], [-0.416, -2.614, 14.369], [6.494, -4.908, 14.366], [4.197, -6.082, 14.937], [2.327, -1.504, 14.423], [-2.395, -5.953, 12.908], [1.979, -9.199, 12.908], [0.312, -4.87, 12.908], [7.394, -7.035, 12.908], [4.686, -8.117, 12.908], [3.02, -3.788, 12.908], [4.166, -10.823, 11.999], [-0.208, -7.576, 11.999], [6.873, -9.74, 11.999], [5.207, -5.411, 11.999], [2.499, -6.494, 11.999], [0.833, -2.165, 11.999], [-3.749, -6.494, 10.368], [0.625, -9.74, 10.368], [-1.041, -5.411, 10.368], [6.04, -7.576, 10.368], [3.333, -8.658, 10.368], [1.666, -4.329, 10.368], [6.561, -4.87, 9.466], [2.187, -1.623, 9.466], [5.52, -10.282, 9.466], [3.853, -5.953, 9.466], [1.146, -7.035, 9.466], [-0.521, -2.706, 9.466], [7.394, -7.035, 7.874], [3.02, -3.788, 7.874], [-2.395, -5.953, 7.874], [4.686, -8.117, 7.874], [1.979, -9.199, 7.874], [0.312, -4.87, 7.874], [5.207, -5.411, 7.028], [0.833, -2.165, 7.028], [4.166, -10.823, 7.028], [2.499, -6.494, 7.028], [-0.208, -7.576, 7.028], [6.873, -9.74, 7.028]]}}, {"contact_thickness": "10 planes", "contact_strains": [0.0067, -0.0079], "area_A2": 81.15, "weight": 0.5, "values": {"electron_barrier_eV": 1.777, "hole_barrier_eV": 3.844, "work_function_of_slab_underside_eV": 3.95, "vacuum_level_change_on_adding_sheet_eV": -0.822, "rigid_work_of_separation_J_per_m2": 1.639, "spacing_between_outer_planes_A": 2.168}, "largest_force_eV_per_A": 0.03, "structure_from_learned_potential": {"cell_A": [[-3.749, -6.494, 0.0], [8.748, -6.494, 0.0], [0.0, 0.0, 27.663]], "symbols": ["B", "N", "B", "N", "B", "N", "B", "N", "B", "N", "B", "N", "B", "N", "B", "N", "B", "N", "B", "N", "B", "N", "B", "N", "B", "N", "B", "N", "B", "N", "Ti", "Ti", "Ti", "Ti", "Ti", "Ti", "Ti", "Ti", "Ti", "Ti", "Ti", "Ti", "Ti", "Ti", "Ti", "Ti", "Ti", "Ti", "Ti", "Ti", "Ti", "Ti", "Ti", "Ti", "Ti", "Ti", "Ti", "Ti", "Ti", "Ti", "Ti", "Ti", "Ti", "Ti", "Ti", "Ti", "Ti", "Ti", "Ti", "Ti", "Ti", "Ti", "Ti", "Ti", "Ti", "Ti", "Ti", "Ti", "Ti", "Ti", "Ti", "Ti", "Ti", "Ti", "Ti", "Ti", "Ti", "Ti", "Ti", "Ti"], "positions_A": [[0.828, -9.609, 20.436], [0.804, -8.188, 20.217], [-0.441, -7.464, 20.332], [-0.453, -6.012, 20.261], [-1.677, -5.283, 20.422], [-1.648, -3.856, 20.241], [4.559, -11.736, 20.463], [4.58, -10.292, 20.508], [3.341, -9.583, 20.289], [3.329, -8.197, 19.924], [2.02, -7.528, 19.574], [2.039, -5.984, 19.668], [0.787, -5.294, 19.955], [0.86, -3.838, 20.222], [-0.393, -3.098, 20.057], [-0.389, -1.646, 20.288], [5.826, -9.619, 20.158], [5.859, -8.18, 19.989], [4.597, -7.458, 19.585], [4.589, -5.964, 19.789], [3.32, -5.261, 19.811], [3.322, -3.838, 20.242], [2.08, -3.101, 20.401], [2.089, -1.677, 20.663], [0.838, -0.959, 20.546], [0.809, 0.499, 20.529], [7.103, -7.431, 20.06], [7.089, -5.973, 20.231], [5.829, -5.258, 20.038], [5.818, -3.826, 20.312], [-1.103, -4.864, 18.124], [3.392, -8.581, 17.853], [1.76, -4.089, 18.118], [-0.143, -0.14, 18.342], [6.189, -8.134, 17.863], [0.716, -9.299, 18.111], [5.367, -10.479, 16.865], [1.545, -6.706, 17.237], [-0.241, -2.603, 16.856], [6.534, -4.889, 16.904], [4.31, -5.982, 17.463], [2.376, -1.422, 16.965], [-2.395, -5.953, 15.494], [1.979, -9.199, 15.494], [0.312, -4.87, 15.494], [7.394, -7.035, 15.494], [4.686, -8.117, 15.494], [3.02, -3.788, 15.494], [4.166, -10.823, 14.511], [-0.208, -7.576, 14.511], [6.873, -9.74, 14.511], [5.207, -5.411, 14.511], [2.499, -6.494, 14.511], [0.833, -2.165, 14.511], [-3.749, -6.494, 12.873], [0.625, -9.74, 12.873], [-1.041, -5.411, 12.873], [6.04, -7.576, 12.873], [3.333, -8.658, 12.873], [1.666, -4.329, 12.873], [6.561, -4.87, 11.963], [2.187, -1.623, 11.963], [5.52, -10.282, 11.963], [3.853, -5.953, 11.963], [1.146, -7.035, 11.963], [-0.521, -2.706, 11.963], [7.394, -7.035, 10.293], [3.02, -3.788, 10.293], [-2.395, -5.953, 10.293], [4.686, -8.117, 10.293], [1.979, -9.199, 10.293], [0.312, -4.87, 10.293], [5.207, -5.411, 9.414], [0.833, -2.165, 9.414], [4.166, -10.823, 9.414], [2.499, -6.494, 9.414], [-0.208, -7.576, 9.414], [6.873, -9.74, 9.414], [6.04, -7.576, 7.845], [1.666, -4.329, 7.845], [-3.749, -6.494, 7.845], [3.333, -8.658, 7.845], [0.625, -9.74, 7.845], [-1.041, -5.411, 7.845], [3.853, -5.953, 7.0], [-0.521, -2.706, 7.0], [6.561, -4.87, 7.0], [1.146, -7.035, 7.0], [2.187, -1.623, 7.0], [5.52, -10.282, 7.0]]}, "structure_after_dft": {"cell_A": [[-3.749, -6.494, 0.0], [8.748, -6.494, 0.0], [0.0, 0.0, 27.663]], "symbols": ["B", "N", "B", "N", "B", "N", "B", "N", "B", "N", "B", "N", "B", "N", "B", "N", "B", "N", "B", "N", "B", "N", "B", "N", "B", "N", "B", "N", "B", "N", "Ti", "Ti", "Ti", "Ti", "Ti", "Ti", "Ti", "Ti", "Ti", "Ti", "Ti", "Ti", "Ti", "Ti", "Ti", "Ti", "Ti", "Ti", "Ti", "Ti", "Ti", "Ti", "Ti", "Ti", "Ti", "Ti", "Ti", "Ti", "Ti", "Ti", "Ti", "Ti", "Ti", "Ti", "Ti", "Ti", "Ti", "Ti", "Ti", "Ti", "Ti", "Ti", "Ti", "Ti", "Ti", "Ti", "Ti", "Ti", "Ti", "Ti", "Ti", "Ti", "Ti", "Ti", "Ti", "Ti", "Ti", "Ti", "Ti", "Ti"], "positions_A": [[0.79, -9.699, 20.39], [0.771, -8.282, 20.13], [-0.474, -7.546, 20.251], [-0.488, -6.093, 20.165], [-1.709, -5.366, 20.38], [-1.682, -3.945, 20.166], [4.534, -11.818, 20.49], [4.56, -10.382, 20.506], [3.312, -9.681, 20.293], [3.3, -8.296, 19.926], [2.009, -7.6, 19.585], [2.036, -6.084, 19.744], [0.756, -5.37, 19.848], [0.838, -3.914, 20.184], [-0.416, -3.191, 19.896], [-0.425, -1.727, 20.208], [5.802, -9.703, 20.175], [5.822, -8.26, 19.997], [4.554, -7.532, 19.633], [4.541, -6.053, 19.892], [3.278, -5.367, 19.974], [3.291, -3.933, 20.292], [2.049, -3.19, 20.398], [2.057, -1.752, 20.56], [0.805, -1.044, 20.471], [0.778, 0.414, 20.48], [7.062, -7.524, 20.118], [7.062, -6.062, 20.258], [5.788, -5.348, 20.124], [5.79, -3.917, 20.338], [-1.028, -5.011, 18.066], [3.393, -8.622, 17.784], [1.505, -4.025, 18.045], [-0.324, -0.136, 18.254], [6.08, -8.095, 17.831], [0.726, -9.308, 17.986], [5.389, -10.505, 16.896], [1.489, -6.762, 17.248], [-0.415, -2.617, 16.898], [6.5, -4.906, 16.898], [4.212, -6.083, 17.473], [2.331, -1.502, 16.946], [-2.395, -5.953, 15.443], [1.979, -9.199, 15.443], [0.312, -4.87, 15.443], [7.394, -7.035, 15.443], [4.686, -8.117, 15.443], [3.02, -3.788, 15.443], [4.166, -10.823, 14.536], [-0.208, -7.576, 14.536], [6.873, -9.74, 14.536], [5.207, -5.411, 14.536], [2.499, -6.494, 14.536], [0.833, -2.165, 14.536], [-3.749, -6.494, 12.886], [0.625, -9.74, 12.886], [-1.041, -5.411, 12.886], [6.04, -7.576, 12.886], [3.333, -8.658, 12.886], [1.666, -4.329, 12.886], [6.561, -4.87, 12.004], [2.187, -1.623, 12.004], [5.52, -10.282, 12.004], [3.853, -5.953, 12.004], [1.146, -7.035, 12.004], [-0.521, -2.706, 12.004], [7.394, -7.035, 10.347], [3.02, -3.788, 10.347], [-2.395, -5.953, 10.347], [4.686, -8.117, 10.347], [1.979, -9.199, 10.347], [0.312, -4.87, 10.347], [5.207, -5.411, 9.468], [0.833, -2.165, 9.468], [4.166, -10.823, 9.468], [2.499, -6.494, 9.468], [-0.208, -7.576, 9.468], [6.873, -9.74, 9.468], [6.04, -7.576, 7.859], [1.666, -4.329, 7.859], [-3.749, -6.494, 7.859], [3.333, -8.658, 7.859], [0.625, -9.74, 7.859], [-1.041, -5.411, 7.859], [3.853, -5.953, 7.026], [-0.521, -2.706, 7.026], [6.561, -4.87, 7.026], [1.146, -7.035, 7.026], [2.187, -1.623, 7.026], [5.52, -10.282, 7.026]]}}], "notes_on_the_results": {"notes": ["in the first cell, the contact's top atoms have rearranged, by up to 0.63 Å over the learned potential's relaxation and DFT's, while the slab's underside was held flat, so the barriers and the step in the vacuum level include any change that this makes in the contact", "in the first cell, the atoms of the sheet's lowest plane lie from 1.60 to 2.56 Å over the contact's top plane, and the barriers are means over places that differ by up to 0.49 eV", "in the second cell, the contact's top atoms have rearranged, by up to 0.63 Å over the learned potential's relaxation and DFT's, while the slab's underside was held flat, so the barriers and the step in the vacuum level include any change that this makes in the contact", "in the second cell, the atoms of the sheet's lowest plane lie from 1.59 to 2.57 Å over the contact's top plane, and the barriers are means over places that differ by up to 0.49 eV", "the sheet is chemically bound, by over 1 J/m², so mixed states may lie in its gap, and the barriers only say where the free sheet's edges would lie"]}, "run_times": ["starting structure from the learned potential PET-MAD, 2 runs (78 to 90 atoms): 90 s each on 16 vCPUs (AMD EPYC).", "r²SCAN+rVV10 relaxation in our DFT code, 2 runs (78 to 90 atoms): 497 to 1,279 s each on 16 vCPUs (AMD EPYC).", "r²SCAN+rVV10 single point in our DFT code, 2 runs (78 to 90 atoms): 125 to 130 s each on 60 vCPUs (AMD EPYC, Intel Xeon).", "r²SCAN+rVV10 single points on the whole and its two parts in our DFT code, 2 runs (78 to 90 atoms): 244 to 297 s each on 16 vCPUs (AMD EPYC)."]}